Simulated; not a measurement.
{"formula": "Zr3Cu2Si4", "space_group": "C2/m", "property": "plasma frequency and Fermi velocity", "method": {"name": "r²SCAN", "program": "The DFT code and BoltzTraP2 26.3.1", "known_error": "In our tests on 28 metals, its plasma frequencies missed the measured ones by 13% in the median and were mostly too high, most of all in the magnets Fe and FeSn, at 1.7 and 2.6 times the measured."}, "notes": ["BoltzTraP2 interpolated the bands from 3172 irreducible k-points. The sums over the Fermi surface are at 300 K, without spin–orbit coupling. The plasma frequency is Drude's, unscreened. All electrons are taken to have one mean free path λ, which isn't calculated. Correlations that make electrons heavier are left out."], "structure": {"cell": {"a": 9.966, "b": 3.886, "c": 7.761, "beta": 109.39}, "sites": [["Zr", "2a", 0, 0, 0], ["Zr", "4i", 0.3774, 0, 0.3029], ["Cu", "4i", 0.3245, 0, 0.6642], ["Si", "4i", 0.0882, 0, 0.4134], ["Si", "4i", 0.2813, 0, 0.9337]], "relaxed_in": "r²SCAN", "starting_structure": "a calculated one from the Alexandria database"}, "values": {"plasma_frequency_eV": 2.67, "rms_fermi_velocity_1e5_m_per_s": 4.53, "resistivity_times_mean_free_path_1e-16_ohm_m2": 33.4, "lowest_plasma_frequency_eV": 2.46, "highest_plasma_frequency_eV": 2.91, "resistivity_times_mean_free_path_along_best_axis_1e-16_ohm_m2": 27.7, "resistivity_times_mean_free_path_along_worst_axis_1e-16_ohm_m2": 38.5}, "ground_state": {"method": "r²SCAN", "program": "dft", "energy_above_hull_meV_per_atom": 36, "magnetic_order": "none"}, "notes_on_the_results": {"notes": ["The plasma frequency is 2.91 eV at 12° from a, 2.63 at 12° from the normal to the ab plane and 2.46 along b, with a root mean square of 2.67. On their own k-mesh, these sums have 0.21 states per eV and atom at the Fermi level.", "The resistivity times λ is 27.7 × 10⁻¹⁶ Ω m² at 11° from a, 35.9 at 11° from the normal to the ab plane and 38.5 along b, with a harmonic mean of 33.4."]}, "run_times": {"this_property": ["r²SCAN single point with band energies, 8 runs (9 atoms, 375 k-points): from 5 s (bands at 134 k-points) to 38 s (bands at 1,586 k-points) on 16 vCPUs, summing to 2.4 min.", "BoltzTraP2, band interpolation and Boltzmann transport, 3 runs (9 atoms, 5 bands): from 5 s (134 irreducible k-points) to 10 s (1,014 irreducible k-points) on 4 vCPUs (AMD EPYC), summing to 20 s.", "BoltzTraP2, band interpolation and Boltzmann transport (9 atoms, 5 bands, 3,172 irreducible k-points): 23 s on 32 vCPUs (Intel Xeon).", "Together these used 52 vCPU-minutes."]}}